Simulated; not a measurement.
{"formula": "CeRhAs", "space_group": "Pnma", "property": "a calculation that gave no result", "of": "relaxed structure and ground state", "method": {"name": "PBE0", "program": "The DFT code and perhaps", "in_general": "The crystal is relaxed with density functional theory in a plane-wave PAW code, using PBE0, a hybrid functional with a quarter of exact exchange, with spin. DFT starts from a learned potential's guess (PET-MAD or PET-OMat) where that lies near the starting structure, and from the starting structure too where the guess goes far. A few collinear magnetic orders are tried wherever a moment survives, and the relaxation keeps the starting symmetry unless such an order lowers it. All this is at 0 K, for perfectly ordered crystals, without zero-point energy, spin–orbit coupling, a Hubbard U or long-range dispersion forces. Here r²SCAN relaxes each crystal first and searches its magnetic orders. PBE0 then relaxes it again on a coarser k-mesh, and its energy is corrected to the usual mesh by the change that r²SCAN shows between the two. In HSE06, where we tested it, that leaves an error of about 2 meV per atom in an insulator, and up to 20 in a metal. Where both functionals give a crystal no moments and a gap of over 0.15 eV, and r²SCAN shows that the coarser mesh displaces its structure, that is corrected in the same way."}, "notes": ["Its times may leave out other runs that it had begun."], "structure": {"relaxed_in": null, "starting_structure": "a measured one from the Crystallography Open Database", "before_relaxation": {"space_group": "Pnma", "cell": {"a": 7.535, "b": 4.308, "c": 7.365}, "sites": [["Ce", "4c", 0.0018, 0.25, 0.2278], ["Rh", "4c", 0.2212, 0.25, 0.5758], ["As", "4c", 0.2639, 0.25, 0.9125]]}}, "notes_on_the_results": {"notes": ["It was stopped before it finished."]}, "run_times": {"this_calculation": ["r²SCAN single point, 12 runs (12 atoms): from 40 s (144 k-points, light settings) to 4.7 min (144 k-points, spin-polarised, light settings) on 4 vCPUs (AMD EPYC), summing to 26 min.", "r²SCAN single point, 13 runs: from 37 s (12 atoms, 400 k-points) to 4.8 min (24 atoms, 192 k-points, spin-polarised) on 16 vCPUs (AMD EPYC), summing to 28 min.", "r²SCAN relaxation, 5 runs (spin-polarised): from 3.0 min (12 atoms, 60 k-points, 11 steps) to 19 min (24 atoms, 192 k-points, 9 steps) on 16 vCPUs (AMD EPYC), summing to 40 min.", "PBE0 single point, 2 runs (24 atoms, 3×3×3 k-mesh, spin-polarised): 69 to 94 min each on 32 vCPUs.", "PBE0 single point (12 atoms, 54 k-points): 3.0 min on 16 vCPUs (AMD EPYC).", "PBEsol+U single point, with its SCF unconverged (24 atoms, 6 k-points, spin-polarised): 2.7 min on 4 vCPUs (AMD EPYC).", "PBEsol+U single point, 2 runs (24 atoms, 6 k-points, spin-polarised): 2.6 to 9.3 min each on 4 vCPUs (AMD EPYC).", "PBEsol+U search for the lowest filling of the orbitals (24 atoms, 6 k-points, spin-polarised, light settings): 3.3 min on 4 vCPUs (AMD EPYC).", "PBE0 relaxation, unfinished (24 atoms, 3×3×3 k-mesh, spin-polarised): 10 h on 32 vCPUs (Intel Xeon).", "Together these used 429 vCPU-hours."]}}